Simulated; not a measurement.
{"formula": "Mg2B2O5", "space_group": "P-1", "property": "infrared spectrum", "method": {"name": "r²SCAN, from the harmonic vibrations at Γ and the Born charges", "program": "dft", "known_error": "In our tests of r²SCAN on 200 measured infrared and Raman lines of 41 crystals, half of the frequencies were within 1.6% and nine in ten within 7%, soft ones worst, but no intensity was compared with a measurement."}, "notes": ["By symmetry, the optical modes are 27Ag, seen in Raman spectra alone; and 24Au, seen in infrared spectra alone.", "The lines are at their harmonic, transverse frequencies. Stability away from Γ wasn't calculated. Only some are described one by one, mostly the strongest. Intensities are areas, averaged over directions and for a mole of the formula as it's written. A relative one has the largest as 100, and is null where symmetry forbids the line. Only the main shares of the kinetic energy are given. A line with no motion named may still stretch bonds.", "The remaining notes are on the crystal's structure and ground state.", "The gap in r²SCAN is typically 20 to 30% too narrow, by our tests."], "caution": "Some of these results are doubtful; see the notes after them.", "values": {"infrared_active_lines": 24, "strongest_line_cm-1": 1418, "its_intensity_km_per_mol": 1681, "total_intensity_km_per_mol": 6832, "highest_polar_longitudinal_frequency_cm-1": 1571, "lines": [{"frequency_cm-1": 125, "symmetry": "Ag", "relative_intensity": null, "raman_active": true, "kinetic_energy": "O 63%, Mg 31%"}, {"frequency_cm-1": 352, "symmetry": "Au", "relative_intensity": 15, "raman_active": false, "kinetic_energy": "O 57%, Mg 41%", "motion": "stretches Mg–O"}, {"frequency_cm-1": 372, "symmetry": "Au", "relative_intensity": 13, "raman_active": false, "kinetic_energy": "Mg 60%, O 36%", "motion": "stretches Mg–O"}, {"frequency_cm-1": 374, "symmetry": "Au", "relative_intensity": 26, "raman_active": false, "kinetic_energy": "Mg 55%, O 39%", "motion": "stretches Mg–O"}, {"frequency_cm-1": 400, "symmetry": "Au", "relative_intensity": 15, "raman_active": false, "kinetic_energy": "O 50%, Mg 45%", "motion": "stretches Mg–O"}, {"frequency_cm-1": 672, "symmetry": "Au", "relative_intensity": 25, "raman_active": false, "kinetic_energy": "B 69%, O 31%", "motion": "bends B₂O₅ groups"}, {"frequency_cm-1": 1144, "symmetry": "Au", "relative_intensity": 97, "raman_active": false, "kinetic_energy": "B 54%, O 46%", "motion": "stretches B–O antisymmetrically"}, {"frequency_cm-1": 1278, "symmetry": "Au", "relative_intensity": 24, "raman_active": false, "kinetic_energy": "B 67%, O 33%", "motion": "stretches B–O symmetrically"}, {"frequency_cm-1": 1418, "symmetry": "Au", "relative_intensity": 100, "raman_active": false, "kinetic_energy": "B 76%, O 24%", "motion": "stretches B–O antisymmetrically"}, {"frequency_cm-1": 1496, "symmetry": "Au", "relative_intensity": 21, "raman_active": false, "kinetic_energy": "B 70%, O 30%", "motion": "stretches B–O antisymmetrically"}], "all_absorbing_lines_cm-1": [144, 198, 229, 274, 283, 288, 337, 352, 372, 374, 400, 430, 489, 542, 606, 672, 705, 712, 835, 1026, 1144, 1278, 1418, 1496], "their_relative_intensities": [1, 4, 3, 2, 2, 1, 9, 15, 13, 26, 15, 11, 4, 1, 12, 25, 5, 4, 1, 11, 97, 24, 100, 21]}, "structure": {"cell": {"a": 3.111, "b": 6.161, "c": 9.203, "alpha": 104.43, "beta": 90.28, "gamma": 92.09}, "sites": [["Mg", "2i", 0.2314, 0.2098, 0.3543], ["Mg", "2i", 0.2655, 0.6271, 0.8973], ["B", "2i", 0.1642, 0.1205, 0.8308], ["B", "2i", 0.1996, 0.6817, 0.3569], ["O", "2i", 0.0631, 0.8618, 0.3001], ["O", "2i", 0.2356, 0.3042, 0.9466], ["O", "2i", 0.2419, 0.4776, 0.2583], ["O", "2i", 0.2706, 0.7248, 0.5053], ["O", "2i", 0.277, 0.9069, 0.8197]], "relaxed_in": "r²SCAN", "starting_structure": "a measured one from the Crystallography Open Database"}, "ground_state": {"method": "r²SCAN", "program": "dft", "energy_above_hull_meV_per_atom": 0, "magnetic_order": "none"}, "notes_on_the_results": {"notes": ["The second strongest line, at 1144 cm⁻¹, is 97% as strong as the strongest, so a small error could make them change places.", "The Born charges, as means over directions and each element's atoms, are 2.13 for Mg, 2.12 for B and −1.70 for O."]}, "run_times": {"this_property": ["r²SCAN DFPT Γ-point phonons, permittivity and Born charges with their ground state (18 atoms, 60 k-points): 3.4 min on 16 vCPUs (AMD EPYC)."]}}